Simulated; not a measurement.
{"formula": "Mg2Ge", "space_group": "Fm-3m", "property": "sound speeds, the Debye temperature, and rough estimates of the thermal conductivity", "method": {"name": "Christoffel's equation for sound, starting from the crystal as relaxed in optB88-vdW", "program": "VASP 6.6.1", "run_in": "optB88-vdW", "by_quantity": ["Debye temperature, longitudinal speed of sound, transverse speed of sound: optB88-vdW, from the elastic constants"], "in_general": "The elastic constants, from strained cells in the ground state's own method, give the speeds and the Debye temperature. Cahill's model gives the conductivity of a glass, and Slack's formula a rough one for the crystal, with no scattering calculated and the anharmonicity guessed from Poisson's ratio. In our test on 51 measured crystals, with r²SCAN's elastic constants, Slack's was typically off by a factor of 2.6, either way. The ground state's own program gives the stresses. Our own scripts fit the elastic constants to them, and apply the published formulas."}, "structure": {"cell": {"a": 6.388}, "sites": [["Mg", "8c", 0.25, 0.25, 0.25], ["Ge", "4a", 0, 0, 0]], "relaxed_in": "optB88-vdW", "starting_structure": "a measured one from the Crystallography Open Database"}, "values": {"longitudinal_sound_speed_of_a_polycrystal_in_km/s": 5.98, "shear_sound_speed_of_a_polycrystal_in_km/s": 3.79, "Debye_mean_of_the_sound_speeds_in_km/s": 4.17, "highest_sound_speed_in_any_direction_in_km/s": 6.01, "lowest_sound_speed_in_any_direction_in_km/s": 3.76, "acoustic_impedance_of_a_polycrystal_in_MRayl": 18.5, "Debye_temperature_from_the_elastic_constants_in_K": 445, "least_lattice_thermal_conductivity_at_300_K_by_Cahill's_model_in_W/(m_K)": 0.86, "lattice_thermal_conductivity_at_300_K_by_Slack's_formula_in_W/(m_K)": 39.3}, "notes_on_the_results": {"notes": ["Sound, from the elastic constants by VASP's optB88-vdW: in a polycrystal 5.98 km/s lengthwise and 3.79 in shear, from a bulk modulus of 51.5 GPa, a shear modulus of 44.3 GPa and a density of 3.09 g/cm³. Its acoustic impedance is 18.5 MRayl.", "The three waves' speeds in km/s are 6.01, 3.76 and 3.76 along a. Over all directions they range from 3.76 to 6.01.", "Debye temperature: 445 K, from a mean speed of 4.17 km/s, which is over the single crystal's directions and weights the slowest waves most.", "Cahill's model gives 0.86 W/(m K) at 300 K for the conductivity that its lattice would have as a glass, which is roughly the least that it could have.", "Slack's formula gives 39 W/(m K) at 300 K, for 3 atoms in the primitive cell and a Grüneisen parameter of 1.16, which is only guessed from Poisson's ratio, 0.17. No scattering of phonons was calculated."]}, "run_times": {"this_calculation": ["The learned potential PET-OMat, finite-difference Hessian to precondition DFT's relaxation, 2 runs (3 atoms): 8 s each on 4 vCPUs (AMD EPYC).", "VASP, optB88-vdW relaxation in a fixed cell for the elastic constants, 2 runs (3 atoms, 16×16×16 k-mesh, 2 steps): 2.6 to 3.4 min each on 16 vCPUs (AMD EPYC).", "Together these used 98 vCPU-minutes."]}}